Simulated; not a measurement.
{"formula": "In4AsP3", "space_group": "P-43m", "property": "a dopant's or impurity's charge states, levels and formation energy", "of": {"defect": "interstitial Ag"}, "series": ["Guests between the atoms in In4AsP3 (P-43m)", "Ag between the atoms in different crystals"], "results": {"r²SCAN+rVV10": {"method": {"name": "r²SCAN+rVV10 supercell at one k-point, searched from several starting structures in PBEsol, corrected for its size, and set against HSE06's band edges, with the energies of the states that are stable or nearly so from a larger supercell of 96 atoms at four k-points", "program": "VASP 6.6.1 for the supercells and the alignment of the band edges, and our DFT code for the host's permittivities, gap in HSE06 and competing phases, with our own scripts for the search, the relaxations and the size correction", "known_error": "As it's run here, against 10 measured levels of interstitials (all in Si or Ge), this method was 0.08 eV off on average, or 7% of the gap (18% at worst), where guessing mid-gap is 27% off. Any that it didn't find in the gap (2) count as at its edge. That passed our mark. As it's run here, against 33 measured levels of 4d and 5d metals on a site (21 in Si or Ge), this method was 0.18 eV off on average, or 14% of the gap (35% at worst), and mostly too high, where guessing mid-gap is 26% off. Any that it didn't find in the gap (5) count as at its edge. That passed our mark. The tests of the method as it's run here weren't blind: the calculation, and our rules for which values count, were refined after results on those cases had been seen, though nothing was fitted to them. Formation energies were checked only for 8 interstitial 3d metals in Si, and were 0.43 eV (16%) from measured ones on average, and mostly too low.", "formation_energies": "They are VASP's, all lowered by 0.03 eV, which is our DFT code's difference from it on single points at a charge of +1, each with its own elements. That is because VASP's PAW files here are lighter."}, "values": {"host_band_gap_in_HSE06_eV": 1.15, "stable_charges": [1, 0], "transition_levels": [{"charges": "+1/0", "rests_on": "a hydrogen-like model with r²SCAN's band mass", "above_valence_band_eV": 1.14, "below_conduction_band_eV": 0.01, "kind": "shallow donor"}], "formation_energy_with_fermi_level_at_valence_band_top_eV": {"+1": 0.6, "0": 1.74}, "formation_energy_with_fermi_level_in_mid_gap_eV": 1.17, "growth_for_these_energies": {"favours_the_defect": "most", "chemical_potentials_from_elements_at_0_K_eV": {"Ag": 0.0}, "in_equilibrium_with": ["elemental Ag"]}}, "bader_charges": {"method": "Bader's partition of r²SCAN+rVV10's density in our DFT code, on VASP's structures and spins, in units of e. They are usually much smaller than formal charges.", "by_the_cell's_charge": {"+1": {"guest": 0.15, "nearest_neighbours": [{"element": "In", "count": 6, "mean_charge": 0.94, "in_the_perfect_crystal": 0.93}, {"element": "As", "count": 1, "mean_charge": -0.84, "in_the_perfect_crystal": -0.86}, {"element": "P", "count": 3, "mean_charge": -0.95, "in_the_perfect_crystal": -0.96}]}}}, "second_code": {"method": "Our DFT code repeated the stable states in r²SCAN+rVV10 as single points on VASP's structures and spins, with its own PAW files and its own energies of the elements. It then searched each for a lower electronic state, with the spin free and the atoms held. The structures, the band edges, any change in a larger supercell and any hydrogen-like estimate are taken from the first calculation, so those aren't checked.", "formation_energy_from_the_elements_in_mid_gap": {"VASP_eV": 1.2, "dft_eV": 1.17, "difference_as_percent": -2.4}, "search_by_charge": {"+1": "It found no state more than 0.05 eV lower."}}}, "HSE06": {"method": {"name": "HSE06 supercell at one k-point, with the atoms relaxed from where r²SCAN+rVV10 left them after a search in PBEsol, and corrected for its size, with r²SCAN+rVV10's changes of energy in a larger supercell of 96 atoms at four k-points", "program": "Our DFT code, after the semilocal runs in VASP 6.6.1, with our own scripts for the search, the relaxations and the size correction", "known_error": "As it's run here, against 9 measured levels of interstitials (all in Si or Ge), this method was 0.13 eV off on average, or 12% of the gap (28% at worst), where guessing mid-gap is 26% off. Any that it didn't find in the gap (2) count as at its edge. That missed our pass mark, since it lacked over a fifth of the levels. It gave no value for 1 more. As it's run here, against 33 measured levels of 4d and 5d metals on a site (21 in Si or Ge), this method was 0.12 eV off on average, or 10% of the gap (32% at worst), and mostly too high, where guessing mid-gap is 26% off. Any that it didn't find in the gap (6) count as at its edge. That passed our mark. The tests of the method as it's run here weren't blind: the calculation, and our rules for which values count, were refined after results on those cases had been seen, though nothing was fitted to them."}, "values": {"host_band_gap_eV": 1.15, "stable_charges": [1, 0], "transition_levels": [{"charges": "+1/0", "rests_on": "a hydrogen-like model with r²SCAN's band mass", "above_valence_band_eV": 1.15, "below_conduction_band_eV": 0.0, "kind": "shallow donor"}]}}, "DD-RSH-CAM": {"method": {"name": "DD-RSH-CAM supercell at one k-point, with the atoms relaxed from where r²SCAN+rVV10 left them after a search in PBEsol, and corrected for its size, with r²SCAN+rVV10's changes of energy in a larger supercell of 96 atoms at four k-points", "program": "Our DFT code, after the semilocal runs in VASP 6.6.1, with our own scripts for the search, the relaxations and the size correction", "known_error": "As it's run here, against 9 measured levels of interstitials (all in Si or Ge), this method was 0.23 eV off on average, or 20% of the gap (54% at worst), and mostly too high, where guessing mid-gap is 26% off. Any that it didn't find in the gap (2) count as at its edge. That missed our pass mark, since it lacked over a fifth of the levels. It gave no value for 1 more. As it's run here, against 31 measured levels of 4d and 5d metals on a site (21 in Si or Ge), this method was 0.17 eV off on average, or 13% of the gap (32% at worst), and mostly too high, where guessing mid-gap is 25% off. Any that it didn't find in the gap (6) count as at its edge. That passed our mark. It gave no value for 2 more. The tests of the method as it's run here weren't blind: the calculation, and our rules for which values count, were refined after results on those cases had been seen, though nothing was fitted to them."}, "values": {"host_band_gap_eV": 1.18, "stable_charges": [1, 0], "transition_levels": [{"charges": "+1/0", "rests_on": "a hydrogen-like model with r²SCAN's band mass", "above_valence_band_eV": 1.18, "below_conduction_band_eV": 0.0, "kind": "shallow donor"}]}}}, "agreement": "The functionals r²SCAN+rVV10, HSE06 and DD-RSH-CAM agree that this defect can turn positive (a donor level), and that it is stable at a charge of +1 and 0. A level counts here however deep it is, and needn't dope the crystal. The one level that can be compared is (+1/0): r²SCAN+rVV10, HSE06 and DD-RSH-CAM make it shallow by the same hydrogen-like model, and differ by 1% of the gap. These results aren't independent: the hybrids start from r²SCAN+rVV10's structures and spins, or from each other's, and try no other charge, and r²SCAN+rVV10 takes HSE06's band edges.", "formation_energy_from_the_elements_in_mid_gap": {"about": "The guest comes from its element at 0 K, and any atom that it replaces returns to its own, so no compound limits their chemical potentials. The Fermi level is in the middle of HSE06's gap, and each method has its own lowest charge there. The elements have r²SCAN's structures and magnetic orders in each method, but for weak moments and moves worth under 0.05 eV, and any change that r²SCAN found in a larger supercell is added in each. Unless it's noted otherwise, the r²SCAN and rev-vdW-DF2 values are VASP's, shifted by our DFT code's difference from it on single points in r²SCAN. The HSE06 value comes from the same code and supercells as its levels, with no dispersion forces. The rev-vdW-DF2 value comes from single points in VASP on r²SCAN's structures and spins, at each charge within 0.5 eV of the lowest in r²SCAN. HSE06's and rev-vdW-DF2's formation energies haven't been checked against measurements.", "r²SCAN+rVV10": {"program": "VASP, shifted towards our DFT code", "charge": 1, "energy_eV": 1.17}, "HSE06": {"program": "our DFT code", "charge": 1, "energy_eV": 1.11, "by_charge_with_fermi_level_at_valence_band_top_eV": {"+1": 0.54}}, "rev-vdW-DF2": {"program": "VASP, shifted towards our DFT code", "charge": 1, "energy_eV": 1.21}, "agreement": {"on_the_sign": "they agree", "spread_eV": 0.1, "spread_as_percent_of_the_mean_size": 9}}, "explaining_quantities": {"about": "These are for the first supercell, and the charges that came out stable, except those whose energy is only an estimate. Each functional relaxes from the last one's structure, and stops once it's predicted to gain under 8 meV more (16 in r²SCAN, after its first step), so distances may be a few hundredths of an Å off its own minimum, or still the last one's. One k-point can split bonds that should be equal, by as much as 6% for a soft centre in a narrow gap, and so a splitting of that size doesn't show a real distortion. A guest's move off its site may be false too. Orbitals are Kohn–Sham ones at the supercell's one k-point, which misses the band edges, and count from that functional's own valence-band top with no correction for the cell's charge, so they aren't transition levels. The nearest atoms needn't all be bonded.", "host_band_edges_on_r²SCAN+rVV10's_structure_with_the_mean_potentials_aligned": {"r²SCAN+rVV10": {"valence_band_top_eV": 0.0, "conduction_band_bottom_eV": 0.81}, "HSE06": {"valence_band_top_eV": -0.21, "conduction_band_bottom_eV": 0.93}}, "host_static_permittivity_in_r²SCAN_principal_values": [13.2, 13.2, 13.2], "r²SCAN+rVV10": {"moments_and_shares": "within VASP's atomic spheres", "by_charge": {"+1": {"no_atom_moved_in_this_functional": true, "nearest_atoms_Å": {"P": [2.6, 2.6, 2.62], "As": [2.67], "In": [3.01, 3.02, 3.04, 3.05, 3.05, 3.06]}, "largest_move_of_a_host_atom_Å": 0.11, "the_cell's_moment_μB": 0, "highest_filled_orbital": {"eV": -0.56, "percent_on_the_guest": 5}, "lowest_empty_orbital": {"eV": 1.83, "percent_on_the_guest": 18}}}}, "HSE06": {"moments_and_shares": "Hirshfeld's and Voronoi's, in our DFT code", "by_charge": {"+1": {"nearest_atoms_Å": {"P": [2.61, 2.61, 2.62], "As": [2.68], "In": [3.02, 3.03, 3.04, 3.06, 3.07, 3.07]}, "largest_move_of_a_host_atom_Å": 0.11, "the_cell's_moment_μB": 0, "highest_filled_orbital": {"eV": -0.59, "percent_on_the_guest": 2}, "lowest_empty_orbital": {"eV": 2.26, "percent_on_the_guest": 12}}}}, "DD-RSH-CAM": {"moments_and_shares": "Hirshfeld's and Voronoi's, in our DFT code", "by_charge": {"+1": {"nearest_atoms_Å": {"P": [2.61, 2.62, 2.63], "As": [2.68], "In": [3.03, 3.03, 3.04, 3.07, 3.07, 3.07]}, "largest_move_of_a_host_atom_Å": 0.12, "the_cell's_moment_μB": 0, "highest_filled_orbital": {"eV": -0.59, "percent_on_the_guest": 2}, "lowest_empty_orbital": {"eV": 2.33, "percent_on_the_guest": 11}}}}}, "structure": {"host": {"relaxed_in": "r²SCAN+rVV10", "relaxed_by": "our DFT code", "cell": {"a": 5.934}, "sites": [["In", "4e", 0.2539, 0.2539, 0.2539], ["As", "1a", 0, 0, 0], ["P", "3c", 0, 0.5, 0.5]], "starting_structure": "an ordered model of a disordered alloy, made by putting other elements into a structure from the Materials Project or the Crystallography Open Database and relaxing it with the learned potential PET-OMat"}, "defect_in_r²SCAN+rVV10": {"supercell_vectors_Å": [[-5.934, -5.934, 5.934], [-5.934, 5.934, 5.934], [-5.934, 0.0, -11.868]], "the_16_nearest_atoms_from_the_guest_by_charge_Å": {"+1": [["P", -1.52, -1.5, 1.49], ["P", 1.5, 1.51, 1.5], ["P", -1.52, 1.5, -1.51], ["As", 1.54, -1.53, -1.55], ["In", -0.03, 0.01, 3.01], ["In", -0.02, 3.02, 0.0], ["In", -3.04, 0.01, -0.01], ["In", -0.02, -3.05, 0.0], ["In", 3.05, 0.01, 0.02], ["In", -0.03, 0.01, -3.06], ["P", 1.49, -4.46, 1.48], ["As", 1.5, -1.51, 4.45], ["P", 4.46, 1.49, -1.49], ["P", -1.49, 1.49, 4.47], ["P", 4.47, -1.5, 1.49], ["P", -1.5, -4.46, -1.51]]}}}, "notes": {"on all the methods": ["Charges from +3 to −1 were calculated, in a supercell of 48 atoms whose images lie 10.3 Å apart. There, at one mean-value k-point, away from Γ, VASP relaxed 34 defect structures with PBEsol, and then, with r²SCAN+rVV10, the best at each charge that the defect held. A relaxation stops, often at its first step in the second functional, once it is predicted to gain under 4 meV more in the first or 8 meV in the second (16 after its first step), and that gain is counted. One that runs out of steps may have up to 50 meV left. The size correction (after Kumagai and Oba) uses a static permittivity of 13.2. Of the structures in PBEsol, 16 began from random places, at a charge of +1. An earlier best structure at each such charge was also relaxed further in PBEsol, towards a tolerance of 0.2 meV. Where PBEsol left other forms near the best there, the lowest few were relaxed in r²SCAN+rVV10 too. That stage found no clearly lower state that is counted.", "Only its likeliest places and some random ones were calculated, so a lower one may have been missed.", "A guest that takes a host atom's site, and leaves that atom between the others, can count as this defect too, but the search often misses such forms. The values aren't compared with those of the two as separate defects, which may cost less.", "Only the nearest neighbours are listed, so longer bonds may be left out.", "Every value leaves out spin–orbit coupling, which in r²SCAN+rVV10 narrows the host's gap by 0.05 eV (6%).", "The host was relaxed with its symmetry kept. On a coarser k-mesh that both codes took, VASP's gap with the supercell's PAW files differs from our DFT code's in HSE06 by −0.004 eV (−0.3%), and in DD-RSH-CAM by −0.033 eV (−2.8%).", "DD-RSH-CAM's share of exact exchange comes from the electronic permittivity in r²SCAN, and wasn't made self-consistent. Fitted to the screening in the random-phase approximation on r²SCAN's bands, its inverse range is 1.20 Å⁻¹.", "The search can still miss a lower structure. In 91 settled defects of a random sample, twelve further random starting structures at each charge that they held lowered the least energy at some Fermi level by over 0.1 eV in 11, in r²SCAN's first supercell. The median of those falls was 0.4 eV (17% of the gap), and the largest 1.9 eV. Counting unstable charges too, 27 of 424 states fell by over 0.1 eV. This record's search had one more round than was tested there, and how often that still misses a structure wasn't measured.", "To scale any error here, 0.1 eV is 8.7% of this crystal's gap in HSE06. The tests and other runs of ours that the methods' notes cite mostly used earlier builds of the programs."], "on r²SCAN+rVV10": ["Aligned by the mean electrostatic potential, HSE06's valence-band top lies 0.21 eV below r²SCAN+rVV10's, and its conduction-band bottom 0.12 eV above r²SCAN+rVV10's, whose gap is 0.81 eV with the supercell's settings. Unless it is said below, a deep level stays put while those edges move, so its depth changes by that edge's shift.", "With r²SCAN+rVV10, VASP also relaxed the states that are stable or nearly so in a larger supercell, of 96 atoms whose images lie 14.5 Å apart, and corrected them likewise. That changed their energies by 0.00 eV at +1. In that cell they and the perfect crystal were last relaxed with four k-points in place of one, which by itself changed their energies by up to 0.01 eV. The results include those changes, while the structures are the first cell's. Any other charge takes the change of the nearest one that was repeated. Counting from the valence-band top, the first cell alone gave (+1/0) shallow, under 0.01 eV from the conduction-band bottom by a hydrogen-like model.", "The level (+1/0) is shallow: no deeper state of its electron was found by a search that began in PBEsol, and a hydrogen-like model with a calculated band mass of 0.083 free-electron masses binds it by under 0.01 eV.", "At a charge of +1, it has 3 P at 2.61 Å, 1 As at 2.67 Å and 6 In at 3.01 to 3.06 Å.", "Where Ag has a partly filled d or f shell, its levels are less sure, since r²SCAN misplaces such a shell.", "With the Fermi level at the valence-band top, the formation energy is 4.83 eV at a charge of −1. By these runs that charge is never stable, and in a larger cell the defect may not keep it.", "The chemical potentials rest on energies at 0 K in r²SCAN+rVV10, by our DFT code, of the elements, the host and any competing phases, each relaxed within its symmetry and searched for lower magnetic states in small cells. Those phases were picked from lists of known and predicted crystals by earlier calculations and learned potentials' estimates, so one may have been missed. Unmeasured cells that seem to be only the host with a little of the guest weren't counted."], "on HSE06": ["Our DFT code then relaxed the perfect cell and three of the defect's structures in HSE06, on the same lattice but without dispersion forces. The perfect cell's atoms hardly moved. The valence-band top and the gap of 1.15 eV are HSE06's by our DFT code for the crystal's own cell, whose atoms were relaxed likewise, but on a k-mesh and with its symmetry kept. That hardly changed the gap.", "At each structure's end our DFT code searched for a lower electronic state, with the net spin free. The atoms were held in that search, so it can miss a state that is lower only once they have moved. For the states that count it found none more than 0.03 eV lower.", "With r²SCAN+rVV10, VASP also relaxed the states that are stable or nearly so in a larger supercell, of 96 atoms whose images lie 14.5 Å apart, and corrected them likewise. That changed their energies by 0.00 eV at +1. In that cell they and the perfect crystal were last relaxed with four k-points in place of one, which by itself changed their energies by up to 0.01 eV. HSE06 wasn't run in that cell, and its energies at those charges are given the same changes. Any other charge takes the change of the nearest one that was repeated.", "As the Fermi level rises through the gap, the defect's charge goes from +1 to 0. (+1/0) is shallow: no deeper state of its electron was found, and a hydrogen-like model with a calculated band mass of 0.083 free-electron masses binds it by under 0.01 eV. No negative state was found to be stable in the gap.", "Counting from the valence-band top, the study from r²SCAN+rVV10's energies, in the same gap, has (+1/0) shallow, under 0.01 eV from the conduction-band bottom by a hydrogen-like model.", "At a charge of +1, it has 3 P at 2.61 Å, 1 As at 2.68 Å and 6 In at 3.02 to 3.07 Å.", "The defect's own relaxation in HSE06 gained 0.01 eV at +1, 0.01 eV at 0 and 0.00 eV at −1.", "Where Ag has a partly filled d or f shell, its levels are less sure, since its starting structures and spins come from semilocal functionals, and a hybrid too can misplace such a shell.", "A shallow level's depth isn't the hybrid's own, since the model takes the mass and permittivity that the study in r²SCAN used."], "on DD-RSH-CAM": ["Our DFT code then relaxed the perfect cell and three of the defect's structures in DD-RSH-CAM, on the same lattice but without dispersion forces. The perfect cell's atoms hardly moved. The valence-band top and the gap of 1.18 eV are DD-RSH-CAM's by our DFT code for the crystal's own cell, whose atoms were relaxed likewise, but on a k-mesh and with its symmetry kept. That hardly changed the gap. DD-RSH-CAM's share of exact exchange falls from 100% at short range to 10% at long range, which is the inverse of the crystal's electronic permittivity, and is half way between at 0.4 Å.", "At each structure's end our DFT code searched for a lower electronic state, with the net spin free. The atoms were held in that search, so it can miss a state that is lower only once they have moved. For the states that count it found none more than 0.03 eV lower.", "With r²SCAN+rVV10, VASP also relaxed the states that are stable or nearly so in a larger supercell, of 96 atoms whose images lie 14.5 Å apart, and corrected them likewise. That changed their energies by 0.00 eV at +1. In that cell they and the perfect crystal were last relaxed with four k-points in place of one, which by itself changed their energies by up to 0.01 eV. DD-RSH-CAM wasn't run in that cell, and its energies at those charges are given the same changes. Any other charge takes the change of the nearest one that was repeated.", "As the Fermi level rises through the gap, the defect's charge goes from +1 to 0. (+1/0) is shallow: no deeper state of its electron was found, and a hydrogen-like model with a calculated band mass of 0.083 free-electron masses binds it by under 0.01 eV. No negative state was found to be stable in the gap.", "Counting from the valence-band top, the study from r²SCAN+rVV10's energies, in HSE06's gap of 1.1 eV, has (+1/0) shallow, under 0.01 eV from the conduction-band bottom by a hydrogen-like model.", "At a charge of +1, it has 3 P at 2.62 Å, 1 As at 2.68 Å and 6 In at 3.03 to 3.07 Å.", "The defect's own relaxation in DD-RSH-CAM gained 0.01 eV at +1, 0.01 eV at 0 and 0.01 eV at −1.", "Where Ag has a partly filled d or f shell, its levels are less sure, since its starting structures and spins come from semilocal functionals, and a hybrid too can misplace such a shell.", "A shallow level's depth isn't the hybrid's own, since the model takes the mass and permittivity that the study in r²SCAN used."]}, "run_times": ["HSE06 single point, with a search for lower states, in our DFT code (48 atoms): 427 s on 8 vCPUs (Intel Xeon).", "HSE06 relaxation, with a search for lower states, in our DFT code, 4 runs (48 to 49 atoms): 180 to 317 s each on 8 vCPUs (AMD EPYC, Intel Xeon).", "HSE06 band edges of the host in our DFT code, 2 runs (8 atoms): 19 to 23 s each on 16 vCPUs (Intel Xeon).", "HSE06 relaxation of the host's own cell in our DFT code (8 atoms): 31 s on 8 vCPUs (Intel Xeon).", "DD-RSH-CAM single point, with a search for lower states, in our DFT code (48 atoms): 555 s on 8 vCPUs (Intel Xeon).", "DD-RSH-CAM relaxation, with a search for lower states, in our DFT code, 4 runs (48 to 49 atoms): 257 to 587 s each on 8 vCPUs (AMD EPYC, Intel Xeon).", "DD-RSH-CAM band edges of the host in our DFT code, 2 runs (8 atoms): 21 to 28 s each on 16 vCPUs (AMD EPYC, Intel Xeon).", "DD-RSH-CAM relaxation of the host's own cell in our DFT code (8 atoms): 18 s on 8 vCPUs (AMD EPYC).", "HSE06 single point of a reference in our DFT code (1 atoms): 9 s on 8 vCPUs (AMD EPYC).", "r²SCAN+rVV10 single point, with a search for lower states, in our DFT code, 2 runs (48 to 49 atoms): 51 to 73 s each on 8 vCPUs (Intel Xeon).", "r²SCAN+rVV10 single point of a reference in our DFT code (1 atoms): 4 s on 8 vCPUs (AMD EPYC)."]}